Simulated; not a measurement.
{"formula": "Cu2ZrTe3", "space_group": "C2/m", "property": "point defect", "of": {"defect": "interstitial Cu"}, "method": {"name": "r²SCAN+rVV10 supercell at one k-point, searched from several starting structures in PBEsol, corrected for its size, and set against HSE06's band edges", "program": "VASP 6.6.1, with our DFT code for the band edges and the permittivity, and pydefect 0.10.1 for the correction", "known_error": "This sort of defect wasn't checked systematically, but donors' levels deeper than 0.1 eV were 0.4 eV from measured ones on average, and anion vacancies' 0.6 eV; formation energies were 0.5 eV off for Schottky and Frenkel pairs, nearly all in halides, and a like calculation of neutral oxygen vacancies was 0.8 eV off; those tests had no host whose gap r²SCAN closes."}, "notes": ["Charges from +3 to −1 were calculated, in a supercell of 48 atoms whose images lie 10.9 Å apart. There, at one mean-value k-point, away from Γ, VASP relaxed ten defect structures with PBEsol, and then, with r²SCAN+rVV10, the best at each charge that the defect held. A relaxation stops, often at its first step in the second functional, once it is predicted to gain under 4 meV more in the first or 8 meV in the second, and that gain is counted. One that runs out of steps may have up to 50 meV left. The size correction (after Kumagai and Oba) uses a static permittivity of 11 to 21 by axis, from our DFT code's perturbation theory with r²SCAN. That functional gives this crystal next to no gap, so the permittivity is a rough one, from a coarse k-mesh that avoids the points of high symmetry, and with the response to a field in HSE06.", "Where Cu has a partly filled d or f shell, its levels are less sure, since r²SCAN misplaces such a shell.", "The remaining notes are on the crystal's structure and ground state.", "r²SCAN+rVV10 puts Cu's and Ag's filled d levels too high, so such a compound's gap is typically 0.6 to 1.1 eV too narrow, and can close."], "caution": "Some of these results are doubtful; see the notes after them.", "values": {"host_band_gap_eV": 0.3, "stable_charges": [1, 0], "transition_levels": [{"charges": "+1/0", "above_valence_band_eV": 0.24, "below_conduction_band_eV": 0.06, "kind": "shallow donor"}], "formation_energy_with_fermi_level_at_valence_band_top_eV": {"+1": 0.55, "0": 0.79, "-1": 1.87}, "formation_energy_with_fermi_level_in_mid_gap_eV": 0.7, "growth_for_these_energies": {"favours_the_defect": "most", "chemical_potentials_from_elements_at_0_K_eV": {"Cu": 0.0}, "in_equilibrium_with": ["elemental Cu"]}, "opposite_growth": {"chemical_potentials_from_elements_at_0_K_eV": {"Cu": -0.12}, "in_equilibrium_with": ["solid ZrTe₃ from the Materials Project"], "adds_to_formation_energy_eV": 0.12}}, "structure": {"cell": {"a": 20.375, "b": 4.062, "c": 7.289, "beta": 98.83}, "sites": [["Cu", "4i", 0.0487, 0, 0.1482], ["Cu", "4i", 0.2857, 0, 0.576], ["Zr", "4i", 0.3539, 0, 0.9493], ["Te", "4i", 0.079, 0, 0.8171], ["Te", "4i", 0.2499, 0, 0.2204], ["Te", "4i", 0.4154, 0, 0.6372]], "relaxed_in": "r²SCAN+rVV10", "starting_structure": "a calculated one from the Materials Project"}, "ground_state": {"method": "r²SCAN+rVV10", "program": "our DFT code", "energy_above_hull_meV_per_atom": 0, "magnetic_order": "none"}, "notes_on_the_results": {"notes": ["Aligned by the mean electrostatic potential, HSE06's valence-band top lies 0.29 eV below r²SCAN+rVV10's, and its conduction-band bottom 0.02 eV above r²SCAN+rVV10's, whose bands overlap by 0.01 eV with the supercell's settings. Since its bands meet or nearly do, r²SCAN+rVV10's edges needn't be the same states as HSE06's, so whatever rests on them is rough. Spin–orbit coupling is left out, and may narrow that gap by up to a few tenths of an eV. Unless it is said below, a deep level stays put while those edges move, so its depth changes by that edge's shift.", "The level (+1/0) is shallow: no deeper state of its electron was found by a search that began in PBEsol, and a hydrogen-like model with a calculated band mass of 0.94 free-electron masses binds it by roughly 0.06 eV. No negative state was found to be stable in the gap (though the crossing (+1/−1) lies only 0.36 eV inside the conduction band).", "At a charge of +1, it has 4 Te at 2.64 to 2.73 Å and 2 Cu at 2.87 Å.", "At a charge of −1 it or the atoms near it can rearrange, but the best such structure that was found misses being stable by 0.78 eV where it comes nearest: it has 4 Cu at 2.47 to 2.78 Å, 3 Te at 2.57 Å and 2 Zr at 3.03 to 3.09 Å.", "Only its likeliest places were calculated, so a lower one may have been missed. With so narrow a gap in r²SCAN the bands are far from parabolic, so the band mass is rough, and so is a shallow level's depth. Only the nearest neighbours are listed, so longer bonds may be left out."]}, "run_times": {"this_property": ["Our DFT code, r²SCAN single point (12 atoms, 36 k-points): 10 s on 4 vCPUs (AMD EPYC).", "Our DFT code, r²SCAN single point (12 atoms, 360 k-points): 16 s on 16 vCPUs (AMD EPYC).", "Our DFT code, r²SCAN single point with band energies, 3 runs (12 atoms, 160 k-points): from 10 s (bands at 21 k-points) to 22 s (bands at 233 k-points) on 16 vCPUs (AMD EPYC), summing to 43 s.", "Our DFT code, r²SCAN single point with band energies (12 atoms, 80 k-points, bands at 4 k-points): 20 s on 4 vCPUs (AMD EPYC).", "Our DFT code, HSE06 single point with band energies, 4 runs (12 atoms, 64 k-points): from 6.2 min (bands at 3 k-points) to 8.2 min (bands at 11 k-points) on 16 vCPUs (AMD EPYC), summing to 30 min.", "Our DFT code, HSE06 single point (12 atoms, 64 k-points): 3.6 min on 16 vCPUs (AMD EPYC).", "Our DFT code, r²SCAN DFPT permittivity and Born charges with their ground state, stopped by an error (12 atoms, 36 k-points): 4.5 min on 16 vCPUs (AMD EPYC).", "Our DFT code, HSE06 DFPT permittivity and Born charges with their ground state (12 atoms, 36 k-points): 46 min on 32 vCPUs (AMD EPYC).", "Our DFT code, r²SCAN DFPT Γ-point phonons with their ground state (12 atoms, 36 k-points): 19 min on 16 vCPUs (AMD EPYC).", "pydefect, finite-size charge corrections, 10 runs: 2 to 3 s each on 4 vCPUs (AMD EPYC), summing to 27 s.", "Its runs, timed or not, include those on the perfect crystal, and any on an element, but not those behind its hull of competing phases."]}}